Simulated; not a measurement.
{"material": "GaN with Mg on 2.08% of the cation sites and O on 2.08% of the anion sites, stress-free", "wanted": "its permittivity, stiffness and piezoelectric constants", "series": ["Wurtzites with 1 Mg on cation sites and 1 O on anion sites, in a cell of 48 formula units, stress-free: the host changes", "GaN with 1 X on cation sites and 1 O on anion sites, in a cell of 48 formula units, stress-free: the element X changes", "GaN with n Mg on cation sites and n O on anion sites, in a cell of 48 formula units, stress-free: the number n changes"], "method": "Plane-wave PAW DFT in our DFT code, at 0 K, in a neutral periodic cell of 48 formula units, Ga47MgN47O, with a smooth cutoff centred at 570 eV (510 in HSE06). Structures were searched with the learned potential PET-MAD, and relaxed on the forces of r²SCAN+rVV10. The cations are in one fixed quasi-random arrangement. Vacancies and guest anions are on the lowest sites that a search of the stress-free phase found. The cell's a and c are relaxed, and it keeps its hexagonal shape. Values in r²SCAN, PBEsol, LDA and HSE06 are each relaxed again in that functional, on its own lattice. Gaps are between the last filled and the first empty level on four k-points that include Γ, after a search for lower electronic states. Optical permittivities and Born charges are by perturbation theory, on k-points that our DFT code refines. The ions' harmonic response, the stiffness and the Berry phases are by finite differences on a shifted 2×2×2 k-mesh, and in HSE06 on those four points.", "definitions": "Permittivities are relative and at fixed strain, stiffnesses are at fixed field, and piezoelectric constants are the proper ones. All are those of one domain, with no part from moving walls, hopping defects or a change of phase. Axis 3 is c, from a cation to the anion that it bonds along c, and the tensors are averaged about it. d33f = e33/C33 and e31f = e31 − e33·C13/C33 are a clamped film's, kt² = e33²/(e33² + ε₀·ε33·C33), and the sound speed is the longitudinal one at open circuit. The effective polar frequency is that at which one vibration with all the Born charges' strength would give the ions' part of the permittivity. The shifts are means along axis 3, for a field or a strain along it, and linearity is tested only there. Coordinations are Hoppe's effective ones.", "known_errors": ["Mean errors of r²SCAN+rVV10 against measurements at room temperature, with marks that were set beforehand: undoped wurtzites' stiffness, 5% on 15 values (mark 10%); undoped wurtzites' piezoelectric constants, 17% on 6 values (mark 20%); undoped wurtzites' static permittivity, 8% on 5 values (mark 15%); d33 in wurtzite alloys other than AlScN, 57% on 4 values (mark 30%), which misses; their gain in d33, 37% on 6 changes with doping (mark 50%); wurtzites' optical permittivity, 12% on 11 values (mark 10%) and 37% on 5 changes with doping (mark 50%), which misses.", "For GaN alone, the sizes were off by these amounts: static permittivity +0 to +1% (2 values); stiffness −2 to +5% (5 values); optical permittivity +1% (1 value).", "Most alloys' measured values are films' or resonators', and laboratories differ by up to about half, so that error may not all be the method's. Strained films, GaN's piezoelectric constants and hosts other than AlN, GaN and ZnO weren't checked against measurements.", "Against denser k-meshes, in three alloys, the semilocal permittivities, stiffnesses and e33 moved by 0.2% at most, and the shears' e by under 2%.", "In 8 polar cells VASP, along our DFT code's patterns of shifts, differed on average by 12.6% in the ions' part of ε33, 1.2% in e33 and 0.3% in C33.", "In 12 nitride alloys, the standard deviation between two or three quasi-random arrangements was 0 to 8% in e33, 1 to 12% in d33f and 0 to 5% in ε33."], "phases": {"wurtzite": {"static_permittivity_33": {"r²SCAN+rVV10": 10.56, "r²SCAN": 10.65, "PBEsol": 11.22, "LDA": 10.73, "HSE06": 10.31}, "static_permittivity_11": {"r²SCAN+rVV10": 9.51, "r²SCAN": 9.58, "PBEsol": 10.09, "LDA": 9.69, "HSE06": 9.24}, "optical_permittivity_33": {"r²SCAN+rVV10": 5.49, "r²SCAN": 5.48, "PBEsol": 5.98, "LDA": 5.77, "HSE06": 5.17}, "optical_permittivity_11": {"r²SCAN+rVV10": 5.34, "r²SCAN": 5.33, "PBEsol": 5.8, "LDA": 5.61, "HSE06": 5.04}, "e33_C_per_m2": {"r²SCAN+rVV10": 0.81, "r²SCAN": 0.75, "PBEsol": 0.77, "LDA": 0.84, "HSE06": 0.79}, "e31_C_per_m2": {"r²SCAN+rVV10": -0.45, "r²SCAN": -0.42, "PBEsol": -0.44, "LDA": -0.47, "HSE06": -0.43}, "e15_C_per_m2": {"r²SCAN+rVV10": -0.32, "r²SCAN": -0.29, "PBEsol": -0.3, "LDA": -0.33, "HSE06": -0.3}, "d33_pm_per_V": {"r²SCAN+rVV10": 2.8, "r²SCAN": 2.6, "PBEsol": 2.8, "LDA": 2.9, "HSE06": 2.7}, "d31_pm_per_V": {"r²SCAN+rVV10": -1.5, "r²SCAN": -1.4, "PBEsol": -1.5, "LDA": -1.5, "HSE06": -1.4}, "d15_pm_per_V": {"r²SCAN+rVV10": -3.3, "r²SCAN": -3.0, "PBEsol": -3.3, "LDA": -3.5, "HSE06": -3.0}, "d33f_pm_per_V": {"r²SCAN+rVV10": 2.07, "r²SCAN": 1.93, "PBEsol": 2.07, "LDA": 2.1, "HSE06": 2.02}, "e31f_C_per_m2": {"r²SCAN+rVV10": -0.65, "r²SCAN": -0.6, "PBEsol": -0.63, "LDA": -0.68, "HSE06": -0.62}, "thickness_coupling_kt2_percent": {"r²SCAN+rVV10": 1.8, "r²SCAN": 1.5, "PBEsol": 1.6, "LDA": 1.8, "HSE06": 1.7}, "C33_GPa": {"r²SCAN+rVV10": 394, "r²SCAN": 390, "PBEsol": 372, "LDA": 399, "HSE06": 392}, "C11_GPa": {"r²SCAN+rVV10": 358, "r²SCAN": 355, "PBEsol": 338, "LDA": 360, "HSE06": 361}, "C12_GPa": {"r²SCAN+rVV10": 136, "r²SCAN": 131, "PBEsol": 127, "LDA": 137, "HSE06": 133}, "C13_GPa": {"r²SCAN+rVV10": 98, "r²SCAN": 95, "PBEsol": 93, "LDA": 101, "HSE06": 97}, "C44_GPa": {"r²SCAN+rVV10": 95, "r²SCAN": 96, "PBEsol": 89, "LDA": 94, "HSE06": 98}, "sound_speed_along_c_km_per_s": {"r²SCAN+rVV10": 8.13, "r²SCAN": 8.1, "PBEsol": 7.92, "LDA": 8.09, "HSE06": 8.13}, "gap_eV": {"r²SCAN+rVV10": 2.33, "r²SCAN": 2.33, "PBEsol": 1.85, "LDA": 2.08, "HSE06": 3.19}, "lattice_constants_A": {"r²SCAN+rVV10": [3.18, 5.176], "r²SCAN": [3.187, 5.186], "PBEsol": [3.186, 5.187], "LDA": [3.156, 5.142], "HSE06": [3.188, 5.179]}, "what_explains_them_in_r²SCAN+rVV10": {"c_over_a": 1.628, "mean_u": 0.3771, "least_and_most_buckling_of_a_column_A": [0.58, 0.65], "volume_per_cation_site_A3": 22.66, "density_g_per_cm3": 6.069, "by_element": {"Ga": {"coordination": 4.0, "bond_A": 1.943, "bader_charge_e": 1.67, "born_charge_11_33_e": [2.63, 2.76], "shift_against_N_pm_per_MV_per_cm": 0.23, "shift_against_N_pm_per_percent_of_strain": 0.84}, "Mg": {"coordination": 4.0, "bond_A": 2.026, "bader_charge_e": 1.7, "born_charge_11_33_e": [1.92, 2.07], "shift_against_N_pm_per_MV_per_cm": 0.23, "shift_against_N_pm_per_percent_of_strain": 1.55}, "N": {"coordination": 4.0, "bond_A": 1.943, "bader_charge_e": -1.68, "born_charge_11_33_e": [-2.62, -2.75]}, "O": {"coordination": 4.0, "bond_A": 1.998, "bader_charge_e": -1.42, "born_charge_11_33_e": [-2.44, -2.8], "shift_against_N_pm_per_MV_per_cm": -0.08, "shift_against_N_pm_per_percent_of_strain": 0.0}}, "vacancies'_and_guest_anions'_sites": [{"what": "O", "bonded_sites": ["Ga", "Ga", "Ga", "Mg"], "nearest_dopant_A": 1.9}], "effective_polar_frequency_11_33_per_cm": [554, 528], "ions'_part_of_the_permittivity_33": {"linear": 5.07, "between fields of ±1 MV/cm": 5.07}, "with_the_ions_clamped": {"e33_C_per_m2": -0.85, "C33_GPa": 458}, "ions'_part_of_e33_C_per_m2": {"linear": 1.66, "between strains of ±0.5%": 1.66}}}}, "changes": {"from": "GaN, stress-free", "the wurtzite phase's static permittivity along c": {"r²SCAN+rVV10": 0.02, "r²SCAN": 0.02, "PBEsol": 0.03, "LDA": 0.03, "HSE06": 0.03, "methods_agree_on_the_sign": "too close to tell"}, "the wurtzite phase's e33, in C/m²": {"r²SCAN+rVV10": 0.02, "r²SCAN": 0.02, "PBEsol": 0.02, "LDA": 0.03, "HSE06": 0.02, "methods_agree_on_the_sign": "yes"}, "the wurtzite phase's d33 with its plane clamped, in pm/V": {"r²SCAN+rVV10": 0.11, "r²SCAN": 0.11, "PBEsol": 0.11, "LDA": 0.12, "HSE06": 0.1, "methods_agree_on_the_sign": "yes"}, "the wurtzite phase's thickness coupling kt², in %": {"r²SCAN+rVV10": 0.2, "r²SCAN": 0.1, "PBEsol": 0.1, "LDA": 0.1, "HSE06": 0.1, "methods_agree_on_the_sign": "too close to tell"}, "the wurtzite phase's C33, in GPa": {"r²SCAN+rVV10": -10, "r²SCAN": -9, "PBEsol": -10, "LDA": -10, "HSE06": -9, "methods_agree_on_the_sign": "yes"}}, "r²SCAN+rVV10_structure_of_the_wurtzite_phase": {"cell_A": [[9.54, 0.0, 0.0], [0.0, 11.015, 0.0], [0.0, 0.0, 10.351]], "fractional_positions": {"Ga": "0.9994 0.0003 0.0001; 0.1669 0.2503 0.9999; 0.0005 0.1677 0.2499; 0.1666 0.4170 0.2503; 0.9940 0.0026 0.5020; 0.1689 0.2517 0.5000; 0.0008 0.1672 0.7499; 0.1670 0.4169 0.7500; 0.0000 0.4998 0.0000; 0.1667 0.7493 0.0002; 0.9990 0.6663 0.2499; 0.1661 0.9164 0.2426; 0.9993 0.4997 0.5004; 0.1658 0.7438 0.5018; 0.9996 0.6669 0.7505; 0.1687 0.9177 0.7523; 0.3341 0.0005 0.0003; 0.5004 0.2503 0.9998; 0.3335 0.1690 0.2513; 0.5005 0.4166 0.2502; 0.4985 0.2503 0.4993; 0.3335 0.1653 0.7502; 0.5001 0.4164 0.7497; 0.3336 0.4999 0.0000; 0.5004 0.7499 0.9999; 0.3345 0.6663 0.2499; 0.5021 0.9156 0.2512; 0.3340 0.5000 0.4998; 0.5024 0.7506 0.5000; 0.3342 0.6669 0.7499; 0.4985 0.9174 0.7503; 0.6667 0.0004 0.9998; 0.8333 0.2498 0.9999; 0.6666 0.1667 0.2502; 0.8334 0.4165 0.2498; 0.6649 0.9991 0.4996; 0.8331 0.2497 0.5000; 0.6664 0.1667 0.7494; 0.8335 0.4164 0.7501; 0.6668 0.4999 0.9999; 0.8332 0.7501 0.0000; 0.6667 0.6662 0.2502; 0.8324 0.9167 0.2502; 0.6674 0.4994 0.5004; 0.8324 0.7500 0.5005; 0.6666 0.6665 0.7502; 0.8329 0.9167 0.7502", "Mg": "0.3338 0.0003 0.4982", "N": "0.9997 0.0003 0.1897; 0.1660 0.2508 0.1877; 0.0017 0.1662 0.4385; 0.1658 0.4189 0.4385; 0.0011 0.9995 0.6881; 0.1669 0.2506 0.6888; 0.0001 0.1665 0.9383; 0.1667 0.4171 0.9383; 0.9999 0.5002 0.1883; 0.1666 0.7494 0.1898; 0.9992 0.6671 0.4384; 0.0000 0.5005 0.6887; 0.1665 0.7509 0.6880; 0.0001 0.6667 0.9387; 0.1661 0.9163 0.9413; 0.3334 0.0001 0.1911; 0.5009 0.2504 0.1877; 0.3325 0.1737 0.4358; 0.5009 0.4181 0.4384; 0.3325 0.9995 0.6944; 0.5000 0.2502 0.6884; 0.3335 0.1672 0.9398; 0.5001 0.4171 0.9382; 0.3335 0.5000 0.1885; 0.5003 0.7491 0.1877; 0.3334 0.6682 0.4384; 0.5065 0.9123 0.4358; 0.3334 0.5005 0.6882; 0.5006 0.7499 0.6888; 0.3332 0.6668 0.9383; 0.5006 0.9165 0.9398; 0.6674 0.0005 0.1877; 0.8336 0.2499 0.1884; 0.6669 0.1666 0.4386; 0.8340 0.4159 0.4382; 0.6669 0.9999 0.6885; 0.8339 0.2498 0.6883; 0.6669 0.1668 0.9379; 0.8336 0.4165 0.9385; 0.6671 0.4999 0.1882; 0.8333 0.7503 0.1885; 0.6682 0.6651 0.4385; 0.8347 0.9164 0.4384; 0.6671 0.4998 0.6887; 0.8334 0.7501 0.6887; 0.6671 0.6665 0.9384; 0.8336 0.9168 0.9385", "O": "0.1584 0.9122 0.4351"}}, "run_times": ["one phase's search with PET-MAD, and its r²SCAN+rVV10 relaxations in our DFT code, 2 runs (96 atoms): 381 to 635 s each on 8 vCPUs (Intel Xeon).", "r²SCAN+rVV10 relaxations and responses to fields and strains, for 1 phase, in our DFT code (96 atoms): 115 s on one H100.", "the phases relaxed again in r²SCAN, in our DFT code, with steps from PET-MAD (96 atoms): 48 s on 8 vCPUs (AMD EPYC).", "r²SCAN relaxations and responses to fields and strains, for 1 phase, in our DFT code (96 atoms): 75 s on one H100.", "the phases relaxed again in PBEsol, in our DFT code, with steps from PET-MAD (96 atoms): 23 s on 8 vCPUs (AMD EPYC).", "PBEsol relaxations and responses to fields and strains, for 1 phase, in our DFT code (96 atoms): 68 s on one H100.", "the phases relaxed again in LDA, in our DFT code, with steps from PET-MAD (96 atoms): 103 s on 8 vCPUs (Intel Xeon).", "LDA relaxations and responses to fields and strains, for 1 phase, in our DFT code (96 atoms): 1,737 s on 16 vCPUs (AMD EPYC 9R45).", "HSE06 relaxations and responses to fields and strains, for 1 phase, in our DFT code (96 atoms): 212 s on one H100."]}